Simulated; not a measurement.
{"formula": "CuPd2Te4", "space_group": "C2/m", "property": "optical response and colour of a metal", "method": {"name": "r²SCAN", "program": "dft", "known_error": "In our tests on 21 metals, its reflectance near 633 nm missed the measured one by 4 percentage points in the median, but by 19 to 28 in copper, TiN and AuAl₂, and in an earlier test by 38 in VN."}, "notes": ["The spectrum is that of independent particles, without local fields or spin–orbit coupling. The free electrons' damping isn't calculated, but taken as 0.1 eV. The transitions between bands are smeared by 0.1 eV, and their lifetimes, which would smooth peaks and dips, are left out.", "A reflectance is a flat surface's at normal incidence, and the colour is that of its mirror reflection in daylight. They and ε are means over polarisations. The film is free-standing and has that mean ε, and the sunlight is AM1.5G. The sphere is far smaller than the wavelength, and a value for a range is a mean over photon energy.", "The lowest plasmon is taken as the first energy at which ε₁ rises through zero with an ε₂ under 2, or under 5 if that zero is sharp. The strongest peak of energy loss can lie far higher. Over 8 eV ε₁ often grazes zero, so the plasmon can be many eV wide, and another zero could have counted. Its energy hasn't been tested against measurement."], "structure": {"cell": {"a": 13.003, "b": 4.154, "c": 7.16, "beta": 123.28}, "sites": [["Cu", "2a", 0, 0, 0], ["Pd", "4i", 0.2494, 0, 0.2417], ["Te", "4i", 0.1218, 0, 0.779], ["Te", "4i", 0.3759, 0, 0.7046]], "relaxed_in": "r²SCAN", "starting_structure": "a calculated one from the Alexandria database"}, "values": {"unscreened_plasma_energy_of_free_electrons_eV": 5.12, "least_unscreened_plasma_energy_over_polarisations_eV": 4.84, "polarisation_of_plasmon_and_onset": "in the direction in which the crystal conducts best", "lowest_plasmon_eV": 17.39, "interband_onset_eV": null, "reflectance_percent": {"450 nm": 62, "550 nm": 73, "633 nm": 77, "650 nm": 78}, "permittivity_at_633_nm": {"ε1": -17, "ε2": 12}, "interband_ε2": {"0.5 eV": 92, "0.75 eV": 49, "1 eV": 47, "1.25 eV": 42, "1.5 eV": 29, "2 eV": 11, "3 eV": 5.1, "5 eV": 5.9}, "plasmonic_quality_−ε1/ε2_at_633_nm": 1.4, "colour_CIELAB": {"L*": 88, "a*": -1, "b*": 9, "C*": 9}, "sunlight_absorbed_by_an_opaque_piece_percent": 27, "daylight_through_a_10_nm_film_percent": 35, "width_of_hyperbolic_range_eV": 0.0, "absorption_of_a_small_sphere_in_water_um2_per_um3": {"400 to 700 nm": 29, "700 to 1350 nm": 3.0}, "mean_interband_ε2_from_800_to_2500_nm": 48}, "ground_state": {"method": "r²SCAN", "program": "dft", "energy_above_hull_meV_per_atom": 49, "magnetic_order": "none"}, "notes_on_the_results": {"notes": ["The free electrons' plasma energy is 5.12 eV (5.5 at 46° from c, 5.0 along b and 4.8 at 13° from a). The plasmon is given for light polarised in the direction in which the crystal conducts best. That polarisation's ε₁ first rises through zero at 5.32 eV, but with an ε₂ of 4.8 that is too damped to count as a plasmon. With such a loss a zero counts only if its width is under a fifth of its energy, and this one's width is 4.08 eV. The lowest zero that is sharp, or has little loss, is the plasmon at 17.39 eV.", "Up to 8 eV, the mean ε₂ of the transitions between bands has a local peak of 6.1 at 4.2 eV. For light polarised in the direction in which the crystal conducts best, the ε₂ of the transitions between bands is already over 1 at 0.3 eV, the lowest energy that is looked at, so no onset is given. A clear window, in which it stays under 1 just above the plasmon, is looked for only where the plasmon lies under 5 eV.", "At 633 nm, depending on the polarisation, the reflectance runs from 74 to 82%, a contrast of 8 points.", "Between 0.5 and 5 eV, a small sphere of it in water absorbs with its most prominent peak at 3.06 eV, where its cross-section for each volume is 64 μm² per μm³ and ε is −3.3 + 4.6i for the polarisation that absorbs most. The sphere's plasmon needs ε₁ near −3.5 and a small ε₂.", "From 3.62 eV to 7.21 eV, ε₁ is negative for one polarisation and positive for another. But to count as hyperbolic it has to be larger in size than ε₂ in both, and no such range is 0.05 eV wide. Within that stretch it comes nearest at 4.68 eV, where ε is −1.6 + 5.2i nearly perpendicular to the bc plane and 1.5 + 5.8i at 6° from c."]}, "run_times": {"this_property": ["r²SCAN single point with independent-particle optics (7 atoms, 384 k-points, 96-point k-mesh for the optics, 118 bands, k·p interpolation between the k-points): 1.7 min on 4 vCPUs (AMD EPYC)."]}}